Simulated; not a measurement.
{"formula": "Rb2BaPuO5", "space_group": "Immm", "property": "magnetic ground state among collinear orders", "method": {"name": "r²SCAN", "program": "dft", "known_error": "On compounds of Ce, Yb and the actinides in our tests, it told rightly whether a magnet has a net moment or is an antiferromagnet in 29 of 41, and gave moments to 30 of 43 that have no magnetic order."}, "notes": ["The moments are spins alone, and a site's is that within a sphere whose radius is about 0.4 of its atom's shortest bond.", "A label such as O2 counts that element's sites, in the structure's order.", "The values with spin–orbit coupling rest on a further run, with no atom moved and the spins started along c. All the others leave it out. A small change in an actinide's spin doesn't show that the coupling matters little.", "A partly filled 5f shell has several states in r²SCAN, and a calculation can end in one that is up to 0.1 eV per atom above the lowest, with another gap and another ranking of the magnetic orders.", "The moments on plutonium are the spins alone, without the orbital moment, which opposes the spin and is usually as large or larger. The real moments on plutonium, and their order, may be quite different, or they may vanish.", "r²SCAN puts the filled 5f levels of plutonium too high and the empty ones too low, so the real gap may be much wider than r²SCAN's, as it was by 1.5 to 2 eV in our tests of three dioxides."], "caution": "Some of these results are doubtful; see the notes after them.", "values": {"magnetic_order": "antiferromagnetic", "kind_of_order_is_decided_in_this_method": true, "net_moment_μB_per_formula_unit": 0.0, "site_moments_μB": {"Pu": [1.99, -1.99], "O2": [0.09, -0.09]}, "with_spin_orbit": {"sizes_of_spin_moments_μB": {"Pu": 1.81}}, "without_it_on_the_same_k_points": {"sizes_of_spin_moments_μB": {"Pu": 1.99}}, "list_of_orders": [{"order": "the ground state's order (spins opposed in all of the Pu–Pu pairs at 4.28 Å, all at 6.07 Å and half at 7.63 Å)", "energy_meV_per_magnetic_atom": -9.0}, {"order": "spins opposed in all of the Pu–Pu pairs at 4.28 Å, none at 6.07 Å and half at 7.63 Å", "energy_meV_per_magnetic_atom": -8.5}, {"order": "spins opposed in none of the Pu–Pu pairs at 4.28 Å, all at 6.07 Å and half at 7.63 Å", "energy_meV_per_magnetic_atom": -0.3}, {"order": "spins opposed in none of the Pu–Pu pairs at 4.28 Å, none at 6.07 Å and all at 7.63 Å", "energy_meV_per_magnetic_atom": -0.1}, {"order": "parallel spins", "energy_meV_per_magnetic_atom": 0}]}, "structure": {"cell": {"a": 4.278, "b": 6.071, "c": 13.32}, "sites": [["Rb", "4i", 0, 0, 0.2805], ["Ba", "2b", 0, 0.5, 0.5], ["Pu", "2d", 0.5, 0, 0.5], ["O", "2c", 0.5, 0.5, 0], ["O", "8l", 0, 0.2585, 0.104]], "relaxed_in": "r²SCAN", "starting_structure": "a calculated one from the Alexandria database"}, "ground_state": {"method": "r²SCAN", "program": "dft", "energy_above_hull_meV_per_atom": 17}, "notes_on_the_results": {"notes": ["By their coarse meshes of k-points, the list's energies can be several meV off.", "Spins are opposed in all of the Pu–Pu pairs at 4.28 Å and in all at 6.07 Å. The spins form alternating (110) layers, 3.5 Å apart. The pairs that O bridges at over 140° are Pu–O–Pu at 4.28 Å (180°), all opposed.", "This is the lowest state found from six collinear starts. The list's distances and energies, per Pu, are from rougher runs with fewer k-points, on the structure relaxed from parallel spins. With the full k-points, and relaxed only where that promised a gain, this state lies 8.9 meV per Pu below parallel spins. Relaxing this order promised next to no gain, so its structure is the one to which the parallel start relaxed. The list leaves out the state without moments, which lies at +419."]}}